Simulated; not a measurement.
{"formula": "Y8SiTe3Se3", "space_group": "R-3m", "property": "electric field gradients and quadrupole couplings", "method": {"name": "r²SCAN+rVV10", "program": "dft", "known_error": "In our tests on 74 crystals, 83 quadrupole couplings of various elements lay typically 10% from the measured ones, and within 25% four times in five, though small ones can be far off."}, "notes": ["The gradients are for atoms at rest. Vzz is the tensor's principal value of largest size. A site's number counts its element's sites in the structure's order.", "Spin–orbit coupling is left out, which can move the gradients at and beside Te. In our tests it moved some heavy elements' by next to nothing, and Bi's in Bi₂Se₃ by over half."], "caution": "Some of these results are doubtful; see the notes after them.", "structure": {"cell": {"a": 8.28, "c": 20.872}, "sites": [["Y", "6c", 0, 0, 0.2609], ["Y", "18h", 0.1638, 0.8362, 0.0738], ["Si", "3a", 0, 0, 0], ["Te", "9d", 0.5, 0, 0.5], ["Se", "9e", 0.5, 0, 0]], "relaxed_in": "r²SCAN+rVV10", "starting_structure": "a calculated one from the Alexandria database"}, "values": {"sites": {"Y1": {"Vzz_1e21_V_per_m2": 0.07, "asymmetry": 0.0}, "Y2": {"Vzz_1e21_V_per_m2": -2.39, "asymmetry": 0.06}, "Si": {"Vzz_1e21_V_per_m2": 0.04, "asymmetry": 0.0}, "Te": {"Vzz_1e21_V_per_m2": -4.47, "asymmetry": 0.99}, "Se": {"Vzz_1e21_V_per_m2": 1.44, "asymmetry": 0.94, "Vzz_axis": "at 24° to its shortest bond (to Y)"}}}, "ground_state": {"method": "r²SCAN+rVV10", "program": "dft", "energy_above_hull_meV_per_atom": 63, "magnetic_order": "none"}, "notes_on_the_results": {"notes": ["By Löwdin's projections, Se's p orbital along the axis of Vzz holds 1.54 electrons, and the two across it 1.55 each on average. These counts move charge from anions to cations, so they compare only between sites with like neighbours, and to about 0.03 electron. In our tests an imbalance of under 0.2 electron followed the gradient poorly.", "At Y1, Y2, Si and Te, a coarser mesh of k-points may change the gradient by up to a quarter, or by 0.04 × 10²¹ V/m² where it is small.", "Where the asymmetry is near 1, Vzz's sign and axis say little."]}, "run_times": {"this_property": ["r²SCAN+rVV10 single point with electric field gradients, 2 runs (15 atoms): 13 s (6×6×6 k-mesh) and 18 s (8×8×8 k-mesh) on 16 vCPUs (AMD EPYC).", "r²SCAN+rVV10 single point (15 atoms, 6×6×6 k-mesh): 18 s on 16 vCPUs (AMD EPYC).", "Together these used 13 vCPU-minutes."]}}